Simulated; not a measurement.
{"formula": "Ba4AmO5", "space_group": "I4", "property": "relaxed structure and formation energy", "method": {"name": "r²SCAN", "program": "dft", "known_error": "On compounds of Pa to Cm in our tests, with or without rVV10, it missed over 50 measured formation enthalpies by 0.07 to 0.08 eV per atom and 147 volumes by 2.2% on average."}, "notes": ["DFT took every step of the relaxation. No distortion of lower symmetry was looked for, except any that an order of spins or orbitals brings, so the crystal may be unstable against one.", "The hull is built from a list of measured and predicted phases of these elements, in the same method. Most of those were relaxed by a learned potential and then loosely by DFT, which in a few left the potential's cell as it was.", "In our tests the cohesive energies of Th to Cm missed by up to 1 eV per atom.", "The density takes Am's mass number as 243.", "A label such as O1 counts that element's sites, in the structure's order.", "The formation energy is relative to bcc Ba, distorted double hcp Am (antiferromagnetic in r²SCAN, unlike the real metal) and O₂ molecules.", "Our list of phases has no other structure of this formula, so none was compared.", "Nearly all the compounds of Am from which the hull is built are copies of like elements' compounds, so a missing competing phase is likelier than usual.", "A partly filled 5f shell has several states in r²SCAN, and a calculation can end in one that is up to 0.1 eV per atom above the lowest, with another gap and another ranking of the magnetic orders. In our tests, r²SCAN's volumes for metals with moments on americium ran from 4 to 15% too large. In our tests against measurement, r²SCAN bound trivalent americium too weakly, by about 0.8 eV for each Am atom, and tetravalent by 0.4. So it can make americium divalent where it really isn't.", "The moments on americium are the spins alone, without the orbital moment. In trivalent americium, the usual kind, the orbital moment cancels the spin, so americium may really have no moment.", "Americium has no stable isotope, so this crystal is radioactive.", "Without a U, r²SCAN can turn an insulating oxide or halide with moments into a metal.", "r²SCAN can give a metal moments that are too large, or that the real one lacks, and can choose the wrong order."], "caution": "Some of these results are doubtful; see the notes after them.", "values": {"formation_energy_eV_per_atom": -2.751, "energy_above_hull_meV_per_atom": 22, "cohesive_energy_eV_per_atom": 5.21, "band_gap_eV": 0.0, "states_at_fermi_level_per_eV_per_atom": 0.17, "unenhanced_sommerfeld_coefficient_mJ_per_K2_per_mol_of_atoms": 0.4, "density_g_per_cm3": 7.13, "volume_Å3_per_atom": 20.32, "magnetic_order": "antiferromagnetic", "kind_of_order_is_decided_in_this_method": true, "net_moment_μB_per_formula_unit": 0.0, "formation_energy_with_spin_orbit_eV_per_atom": -2.754, "band_gap_with_spin_orbit_eV": 0.0, "states_at_fermi_level_with_spin_orbit_per_eV_per_atom": null, "dimensions_of_bonding": 3, "is_polar": true, "nearest_neighbours_Å": {"Am–O": 2.25, "Ba–O": 2.7}, "neighbours": {"Ba": "6 O at 2.70 to 2.91 Å [BaO₆ octahedron, angles 77 to 96°]", "Am": "5 O (1 at 2.25 and 4 at 2.53 Å) [AmO₅ square pyramid; 1 more O at 3.31 Å]", "O1": "1 Am at 2.25 Å and 4 Ba at 2.73 Å", "O2": "1 Am at 2.53 Å and 5 Ba at 2.70 to 2.91 Å"}, "shortest_distances_of_other_pairs_Å": {"Ba–Am": 3.81, "Ba–Ba": 3.81}, "lowest_mixture_of_other_formulas": [{"formula": "BaO", "space_group": "Fm-3m", "share_of_atoms": 0.8, "formation_energy_eV_per_atom": -2.759, "structure_is_from": "the Materials Project"}, {"formula": "AmO", "space_group": "P6_3mc", "share_of_atoms": 0.2, "formation_energy_eV_per_atom": -2.827, "structure_is_by_analogy": true}], "energy_above_that_mixture_meV_per_atom": 22}, "structure": {"cell": {"a": 8.547, "c": 5.565}, "sites": [["Ba", "8c", 0.1023, 0.2982, 0], ["Am", "2a", 0, 0, 0.483], ["O", "2a", 0, 0, 0.0785], ["O", "8c", 0.0923, 0.2805, 0.5137]], "relaxed_in": "r²SCAN", "before_relaxation": {"source": "a guess, made by putting other elements into another crystal's structure, with its cell estimated from like compounds, by learned potentials and a fit to DFT's volumes", "space_group": "I4", "cell": {"a": 8.644, "c": 5.512}, "sites": [["Ba", "8c", 0.1027, 0.3004, 0], ["Am", "2a", 0, 0, 0.4736], ["O", "2a", 0, 0, 0.0526], ["O", "8c", 0.0907, 0.2675, 0.5]]}}, "notes_on_the_results": {"notes": ["The values with spin–orbit coupling rest on a further run, with no atom moved and the spins started along c. All the others leave it out. With Pa to Cm we haven't tested the coupling's effect on the formation energy against measurement, and it can differ much between functionals and between programs. The states vary steeply with energy near the Fermi level, so their average can be far from the density at that level itself.", "The states at the Fermi level are averaged over about 0.1 eV. Its bands overlap so little that this average may be what gives it most of them, so they and the Sommerfeld coefficient are only rough.", "Through its 6 O, Ba shares edges with 9 Ba and 2 Am, and corners with 5 Ba (Ba–O–Ba 162 to 173°) and 2 Am. Through its 5 O, Am shares edges with 8 Ba, and corners with 8 Ba.", "The relaxed crystal is itself among the listed phases, one built by analogy with a form of Ba₄NdO₅.", "Any gap is under 0.05 eV, as the valence and conduction bands touch or nearly do. DFT can miss strong correlation in the 5f bands of americium, so the real states at the Fermi level may be quite different.", "With spin–orbit coupling it has no gap, as the valence and conduction bands overlap by at least 0.07 eV. Without it there is none, as they overlap by at least 0.02 eV. The two overlaps come from different k-points, so a change in them needn't all be the coupling's."]}, "run_times": {"relaxation_and_ground_state": ["r²SCAN single point, 8 runs (spin-polarised): from 15 s (10 atoms, 96 k-points, light settings) to 33 s (10 atoms, 45 k-points) on 4 vCPUs, summing to 3.3 min.", "r²SCAN single point, 6 runs (spin-polarised): from 8 s (20 atoms, 45 k-points, light settings) to 41 s (20 atoms, 250 k-points) on 16 vCPUs (AMD EPYC), summing to 2.5 min.", "r²SCAN relaxation (10 atoms, 180 k-points, spin-polarised, 8 steps): 45 s on 16 vCPUs (AMD EPYC).", "r²SCAN single point with band energies, 3 runs (20 atoms, 250 k-points, spin-polarised): from 46 s (bands at 6 k-points) to 91 s (bands at 9 k-points) on 16 vCPUs (AMD EPYC), summing to 3.6 min.", "r²SCAN single point with density of states (20 atoms, 54 k-points, 432-point k-mesh for the density of states, spin-polarised): 34 s on 16 vCPUs (AMD EPYC).", "r²SCAN+SOC single point with density of states (20 atoms, 54 k-points, 432-point k-mesh for the density of states): 7.9 min on 16 vCPUs (Intel Xeon).", "r²SCAN+SOC single point with band energies (20 atoms, 54 k-points, bands at 8 k-points): 3.9 min on 16 vCPUs (Intel Xeon).", "Together these used 5.3 vCPU-hours."]}}